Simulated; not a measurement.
{"formula": "Y4SnTe2Se", "space_group": "P2/m", "property": "band gap", "method": {"name": "HSE06, without phonons or spin–orbit coupling, but for the values that name the coupling", "program": "dft", "known_error": "In our tests HSE06 closed several narrow gaps, of up to 0.3 eV, and an optical one of 0.75 eV. A zero can also be false where the real crystal has a lower symmetry."}, "notes": ["The calculation keeps the crystal's symmetry, so it could miss a gap that needs orbitals or charges to order, or atoms to pair."], "structure": {"cell": {"a": 7.381, "b": 4.288, "c": 7.499, "beta": 109.28}, "sites": [["Y", "2m", 0.2616, 0, 0.7729], ["Y", "2n", 0.2471, 0.5, 0.2328], ["Sn", "1a", 0, 0, 0], ["Te", "1f", 0, 0.5, 0.5], ["Te", "1g", 0.5, 0, 0.5], ["Se", "1e", 0.5, 0.5, 0]], "relaxed_in": "r²SCAN+rVV10", "starting_structure": "a calculated one from the Alexandria database"}, "values": {"band_gap_eV": 0.0, "band_gap_with_spin_orbit_eV": 0.0}, "ground_state": {"method": "r²SCAN+rVV10", "program": "dft", "energy_above_hull_meV_per_atom": 19, "band_gap_eV": 0.0, "band_gap_with_spin_orbit_eV": 0.0, "magnetic_order": "none"}, "notes_on_the_results": {"notes": ["When HSE06 is made self-consistent with spin–orbit coupling, there is still no gap."]}, "run_times": {"this_property": ["HSE06 single point with band energies (8 atoms, 80 k-points, bands at 6 k-points): 24 s on 16 vCPUs (AMD EPYC).", "r²SCAN+SOC single point with band energies (8 atoms, 120 k-points, with a search for the band edges over many further k-points): 15 s on 16 vCPUs (AMD EPYC).", "HSE06+SOC single point with band energies (8 atoms, 80 k-points, bands at 3 k-points): 2.4 min on 32 vCPUs (AMD EPYC).", "r²SCAN single point (8 atoms, 48 k-points): 8 s on 4 vCPUs (AMD EPYC).", "r²SCAN single point (8 atoms, 384 k-points): 10 s on 16 vCPUs (AMD EPYC).", "r²SCAN single point with band energies (8 atoms, 224 k-points, bands at 311 k-points): 15 s on 16 vCPUs (AMD EPYC).", "Together these used 93 vCPU-minutes."]}}